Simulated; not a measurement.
{"formula": "NbSbO4", "space_group": "Pna2_1", "property": "point defect", "of": {"defect": "interstitial Nb"}, "method": {"name": "r²SCAN supercell at one k-point, searched from several starting structures in PBEsol, relaxed in VASP, given its energies by single points in our DFT code, corrected for its size, and set against HSE06's band edges", "program": "VASP 6.6.1 for the supercells' structures, with our DFT code for their energies, our DFT code for the band edges and the permittivity, and pydefect 0.10.1 for the correction", "known_error": "This sort of defect wasn't checked systematically, but donors' levels deeper than 0.1 eV were 0.4 eV from measured ones on average, and anion vacancies' 0.6 eV; formation energies were 0.5 eV off for Schottky and Frenkel pairs, nearly all in halides, and a like calculation of neutral oxygen vacancies was 0.8 eV off. All those tests but the oxygen vacancies' had VASP's energies for the supercells, and not our DFT code's. The cells weren't relaxed again in our DFT code, which would usually change the energies only slightly. A capture's relaxation and emission peak are more sensitive to that."}, "notes": ["Charges from +5 to −3 were calculated, in a supercell of 96 atoms whose images lie 11.1 Å apart. There, at one mean-value k-point, away from Γ, VASP relaxed 26 defect structures with PBEsol, and then, with r²SCAN, the best at each charge that the defect held. A relaxation stops, often at its first step in the second functional, once it is predicted to gain under 4 meV more in the first or 8 meV in the second, and that gain is counted. One that runs out of steps may have up to 50 meV left. The size correction (after Kumagai and Oba) uses a static permittivity of 28 to 127 by axis.", "Each charge's spin was chosen at a k-point that splits degenerate levels, and in PBEsol unless another came close there, so a higher one may be the true one. Only its likeliest places were calculated, so a lower one may have been missed. Only the nearest neighbours are listed, so longer bonds may be left out. In such a compound of Nb, HSE06's gap may be too wide as well as too narrow, and the levels' depths err with it. The edges' error also passes into the formation energies of charged states, and of those with a shallow or localised carrier.", "The remaining notes are on the crystal's structure and ground state.", "The gap in r²SCAN is typically 20 to 30% too narrow, by our tests."], "caution": "Some of these results are doubtful; see the notes after them.", "values": {"host_band_gap_eV": 3.73, "stable_charges": [5, 0, -1], "further_charges_may_be_stable": true, "transition_levels": [{"charges": "+5/0", "above_valence_band_eV": 2.76, "below_conduction_band_eV": 0.96}, {"charges": "0/-1", "above_valence_band_eV": 3.06, "below_conduction_band_eV": 0.66}], "formation_energy_with_fermi_level_at_valence_band_top_eV": {"+5": -8.35, "+4": -5.55, "+3": -2.81, "+2": 0.05, "+1": 3.04, "0": 5.47, "-1": 8.53}, "formation_energy_with_fermi_level_in_mid_gap_eV": 0.97, "growth_for_these_energies": {"favours_the_defect": "most", "chemical_potentials_from_elements_at_0_K_eV": {"Nb": -3.94}, "in_equilibrium_with": ["elemental Sb", "solid Nb₂O₅ from the Materials Project"]}, "opposite_growth": {"chemical_potentials_from_elements_at_0_K_eV": {"Nb": -6.15}, "in_equilibrium_with": ["solid Nb₂O₅ from the Materials Project", "solid SbO₂ from the Materials Project"], "adds_to_formation_energy_eV": 2.21}, "unpaired_electrons": {"+5": 0, "0": 1, "-1": 0}, "capture_of_a_carrier": {"charge_before": 0, "captures": "hole", "zero_phonon_line_eV": 2.43, "relaxation_energy_eV": 0.33, "mean_phonon_energy_meV": null, "huang_rhys_factor": null, "classical_barrier_to_nonradiative_capture_eV": null, "emission_peak_if_radiative_eV": 2.1, "emission_width_at_300_K_eV": 0.45}}, "structure": {"cell": {"a": 5.567, "b": 4.93, "c": 11.915}, "sites": [["Nb", "4a", 0.1066, 0.014, 0], ["Sb", "4a", 0.0405, 0.4521, 0.253], ["O", "4a", 0.0768, 0.7025, 0.4361], ["O", "4a", 0.138, 0.2188, 0.5373], ["O", "4a", 0.1474, 0.8343, 0.8359], ["O", "4a", 0.1729, 0.1667, 0.1462]], "relaxed_in": "r²SCAN", "starting_structure": "a measured one from the Crystallography Open Database"}, "ground_state": {"method": "r²SCAN", "program": "our DFT code", "energy_above_hull_meV_per_atom": 0, "magnetic_order": "none"}, "notes_on_the_results": {"notes": ["Aligned by the mean electrostatic potential, HSE06's valence-band top lies 0.42 eV below r²SCAN's, and its conduction-band bottom 0.38 eV above r²SCAN's, whose gap is 2.92 eV with the supercell's settings. These values leave out spin–orbit coupling, which narrows the ground state's gap by 0.02 eV. Unless it is said below, a deep level stays put while those edges move, so its depth changes by that edge's shift.", "The formation energies and levels are from single points in our DFT code with r²SCAN, at the same k-point, on the structures that VASP relaxed: the perfect cell's and the defect's at charges of +5, +4, +3, +2, +1, 0 and −1. The elements' energies are our DFT code's too, as the chemical potentials are. The structures, the spins, the orbitals that decide which states count and the relaxation that follows a capture are VASP's. So are r²SCAN's own gap and band edges above, and the energy by which the perfect crystal traps a carrier, which therefore compares only roughly with the energies here. Any other structure's energy is VASP's, plus the two codes' difference at the nearest of those charges.", "The level (+5/0) takes more than one electron at once (negative U), and there the charge +4 lies 0.04 eV higher, +3 lies 0.01 eV higher, +2 lies 0.11 eV higher and +1 lies 0.34 eV higher.", "At a charge of +5, it has 5 O at 1.90 to 2.04 Å, and one Sb atom has moved 1.1 Å away from it. At a charge of 0, with one unpaired electron and 70% of the atoms' spin on one Nb, it has 4 O at 1.95 to 2.15 Å, and one Sb atom has moved 1.0 Å away from it. At a charge of −1, it has 4 O at 2.01 to 2.21 Å, and one Sb atom has moved 0.9 Å away from it.", "At a charge of +3 it or the atoms near it can rearrange, but the best such structure that was found misses being stable by 0.01 eV where it comes nearest: it has 6 O at 2.02 to 2.18 Å.", "From its element at 0 K, whatever else that would form, it costs 3.94 eV less.", "At a charge of 0 the defect can capture a hole from the valence-band top, which frees 2.43 eV. The atoms then rearrange, by 46.7 amu^½ Å in mass-weighted distance, and give 0.33 eV to phonons, so the emission peaks at 2.10 eV. Of that relaxation, 0.25 eV is the correction for the cell's size, mostly for the ions' polarisation beyond it. The motion and its forces are only those within the cell. An atom moves by 1.5 Å or more, so that distance is too long if a like site lies nearer. By the forces that set off that motion, the phonons' mean energy is 107 meV, and so the Huang–Rhys factor is 3.1. That makes the band 0.44 eV wide at half its height in the cold, and 0.45 eV at 300 K. The two states' parabolas cross 3.3 eV up, which is the classical barrier to capture without light. Any error in HSE06's gap passes into these energies. This capture is at the level (+1/0), 2.43 eV above the valence-band top and 1.30 eV below the conduction-band bottom. That isn't among the levels above, since the state at a charge of +1 misses being stable by 0.34 eV where it comes nearest. In that state, with two unpaired electrons and 68% of the atoms' spin on two Nb, it has 6 O at 2.07 to 2.26 Å. One pair of parabolas doesn't describe so long a move, so the phonons' energy, the Huang–Rhys factor and the barrier can't be trusted. This isn't the light of a transition within Nb's own d or f shells, which wasn't calculated. The hole is taken from its band's edge, though by this method it first traps itself in this crystal, by 0.43 eV, which would lower the zero-phonon line by as much. In our tests in GaN, this method's emission peaks were 0.15 to 0.9 eV too low.", "Where Nb has a partly filled d or f shell, its levels are less sure, since r²SCAN misplaces such a shell. At a charge of +5 the correction for the cell's size is 0.9 eV. It takes the charge as a point, and hasn't been tested here at so high a charge, so what rests on that state is less sure than usual.", "These further numbers aren't settled. States at a charge of −2 and −3 aren't counted, since some of the charge is in a band. If they are counted, then by r²SCAN's own states, at +5, +4, +3, +2, +1, 0, −1, −2 and −3, (−1/−2) lies 0.23 eV below the conduction-band bottom, and (−2/−3) lies 0.07 eV below the conduction-band bottom. A carrier in a wide orbital is counted from its band edge there, and moves with it from r²SCAN to HSE06. The energy of so spread an electron depends on the cell. At its one k-point, the perfect crystal's lowest empty level lies 0.00 eV above the conduction-band bottom.", "O₂ is taken as no richer than at 1000 K and 1 bar, and all else is at 0 K. With the Fermi level less than 1.67 eV above the valence-band top its energy is below zero, so it would form until it had pushed the Fermi level back."]}, "run_times": {"this_property": ["Our DFT code, r²SCAN single point (24 atoms, 24 k-points): 15 s on 4 vCPUs (AMD EPYC).", "Our DFT code, HSE06 single point (24 atoms, 24 k-points): 84 s on 16 vCPUs (AMD EPYC).", "Our DFT code, HSE06 single point with band energies (24 atoms, 24 k-points, bands at 1 k-point): 95 s on 16 vCPUs (AMD EPYC).", "Our DFT code, r²SCAN single point with band energies (24 atoms, 64 k-points, bands at 4 k-points): 27 s on 4 vCPUs (AMD EPYC).", "Our DFT code, r²SCAN DFPT Γ-point phonons, permittivity and Born charges with their ground state (24 atoms, 24 k-points, further k-points of its own for the field's response): 3.2 min on 16 vCPUs (Intel Xeon).", "Our DFT code, r²SCAN DFPT Γ-point phonons with their ground state (24 atoms, 120 k-points): 7.3 min on 16 vCPUs (Intel Xeon).", "pydefect, finite-size charge corrections, 33 runs: 2 to 4 s each on 4 vCPUs (AMD EPYC), summing to 91 s.", "Our DFT code, r²SCAN single point, 8 runs (1 k-point): from 47 s (97 atoms, charged cell) to 2.1 min (97 atoms, spin-polarised, charged cell) on 4 vCPUs (Intel Xeon), summing to 12 min.", "Its runs, timed or not, include those on the perfect crystal, and any on an element, but not those behind its hull of competing phases."]}}